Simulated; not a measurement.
{"formula": "BeTe", "space_group": "P6_3/mmc", "property": "relaxed structure and formation energy", "method": {"name": "r²SCAN", "program": "dft", "known_error": "On compounds other than oxides and halides in our tests, it missed measured formation enthalpies by 0.06 eV per atom and volumes by 1.6% on average. Its competing phases and elements may have used any of our builds. Put on one zero, their energies agreed within 0.13 meV per atom in nine of ten, but about one magnetic run in fifty ended in another state."}, "notes": ["The values with spin–orbit coupling rest on a further run, with no atom moved. All the others leave it out.", "The hull is built from a list of measured and predicted phases of these elements, in the same method. Most of those were relaxed by a learned potential and then loosely by DFT, which in a few left the potential's cell as it was.", "The states at the Fermi level are averaged over about 0.1 eV.", "The formation energy is relative to hcp Be and trigonal Te."], "caution": "Some of these results are doubtful; see the notes after them.", "structure": {"cell": {"a": 3.862, "c": 6.011}, "sites": [["Be", "2a", 0, 0, 0], ["Te", "2c", "1/3", "2/3", 0.25]], "relaxed_in": "r²SCAN", "before_relaxation": {"source": "a calculated one from the Materials Cloud three-dimensional crystals database, as copied in the data set Massive Atomic Diversity", "space_group": "P6_3/mmc", "cell": {"a": 3.814, "c": 5.938}, "sites": [["Be", "2a", 0, 0, 0], ["Te", "2c", "1/3", "2/3", 0.25]]}}, "values": {"formation_energy_eV_per_atom": 0.103, "energy_above_hull_meV_per_atom": 568, "cohesive_energy_eV_per_atom": 2.93, "band_gap_eV": 0.0, "states_at_fermi_level_per_eV_per_atom": 0.11, "unenhanced_sommerfeld_coefficient_mJ_per_K2_per_mol_of_atoms": 0.27, "density_g_per_cm3": 5.84, "volume_Å3_per_atom": 19.41, "magnetic_order": "none", "formation_energy_with_spin_orbit_eV_per_atom": 0.11, "band_gap_with_spin_orbit_eV": 0.0, "states_at_fermi_level_with_spin_orbit_per_eV_per_atom": 0.12, "dimensions_of_bonding": 3, "is_polar": false, "nearest_neighbours_Å": {"Be–Te": 2.69}, "neighbours": {"Be": "6 Te at 2.69 Å [BeTe₆ octahedron]", "Te": "6 Be at 2.69 Å"}, "shortest_distances_of_other_pairs_Å": {"Be–Be": 3.01}, "lowest_mixture_of_other_formulas": [{"formula": "Be", "share_of_atoms": 0.5}, {"formula": "Te", "share_of_atoms": 0.5}], "energy_above_that_mixture_meV_per_atom": 103}, "measured": ["Measured on BeTe (zinc blende, F-43m): band gap 2.8 eV (300 K, indirect, optical reflection).", "Measured on BeTe (F-43m): band gap 2.8 eV (indirect).", "Measured on BeTe (F-43m): cohesive energy 661 kJ/mol (heats of formation).", "Measured on BeTe (F-43m): cohesive energy 661 kJ/mol, or 3.43 eV per atom (heats of formation).", "Measured on BeTe (zincblende, F-43m): density 5.09 g/cm³ (calculated density).", "Measured on BeTe (F-43m): density 5.09 g/cm³."], "notes_on_the_results": {"notes": ["A learned potential took the relaxation's first steps, and DFT finished it. Its relaxation looked for no distortion of lower symmetry, except any that an order of spins or orbitals brings. A separate calculation of its harmonic phonons, in the same method, gave an imaginary mode. That may mean that the crystal would distort at 0 K, but in a metal or a magnet it can also be only an error of that calculation. These values are for the structure as given.", "Through its 6 Te, Be shares faces with 2 Be, edges with 6 Be, and corners with 12 Be (Be–Te–Be 131°).", "The crystal lies 568 meV per atom above another structure of this formula, one from the Materials Project in space group F-43m. That structure has a formation energy of −0.465 eV per atom and 22.7 Å³ per atom, and is listed with 2 atoms in its primitive cell. On its own mesh of k-points, that structure's gap is 2.4 eV in r²SCAN. The Materials Project or the COD lists a sample in that space group.", "No moments survive from a start with parallel spins.", "Its electrons could fill whole bands, but these overlap the next by at least 1.09 eV."]}, "run_times": {"relaxation_and_ground_state": ["r²SCAN single point, 3 runs (4 atoms): from 5 s (486 k-points, spin-polarised, light settings) to 6 s (144 k-points, spin-polarised) on 4 vCPUs (Intel Xeon), summing to 16 s.", "r²SCAN relaxation, 2 runs (4 atoms): 7 s (600 k-points, 5 steps) and 16 s (3,179 k-points, 6 steps) on 4 vCPUs (Intel Xeon 6975P-C).", "r²SCAN single point with band energies (4 atoms, 700 k-points, bands at 222 k-points): 7 s on 4 vCPUs (Intel Xeon 6975P-C).", "r²SCAN single point with density of states (4 atoms, 2,250 k-points): 14 s on 4 vCPUs (Intel Xeon Platinum 8259CL).", "r²SCAN+SOC single point with density of states (4 atoms, 2,250 k-points): 28 s on 4 vCPUs (Intel Xeon 6975P-C).", "Together these used 5.9 vCPU-minutes."]}}